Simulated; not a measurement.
{"formula": "Li2NiO3", "space_group": "C2/m", "property": "infrared spectrum", "method": {"name": "r²SCAN+U (U = 2.4 eV on Ni), from the harmonic vibrations at Γ and the Born charges", "program": "dft", "known_error": "In our tests of r²SCAN on 200 measured infrared and Raman lines of 41 crystals, half of the frequencies were within 1.6% and nine in ten within 7%, soft ones worst, but no intensity was compared with a measurement."}, "notes": ["By symmetry, the optical modes are 7Ag + 8Bg, seen in Raman spectra alone; and 7Au + 11Bu, seen in infrared spectra alone.", "Only a few kinds of bond are examined in naming a mode's motion, so it may also stretch others.", "The lines are at their harmonic, transverse frequencies. Stability away from Γ wasn't calculated. Intensities are areas, averaged over directions and for a mole of the formula as it's written. A relative one has the largest as 100, and is null where symmetry forbids the line. Brackets give the direction of the field that is absorbed. Only the main shares of the kinetic energy are given.", "The remaining notes are on the crystal's structure and ground state.", "In a compound of low-spin Fe, Co or Ni without moments, the gap in r²SCAN+U can be too wide as well as too narrow."], "caution": "Some of these results are doubtful; see the notes after them.", "structure": {"cell": {"a": 4.838, "b": 8.369, "c": 4.943, "beta": 109.28}, "sites": [["Li", "2a", 0, 0, 0], ["Li", "2d", 0, 0.5, 0.5], ["Li", "4g", 0, 0.3374, 0], ["Ni", "4h", 0, 0.1669, 0.5], ["O", "4i", 0.2185, 0, 0.725], ["O", "8j", 0.2469, 0.1787, 0.2781]], "relaxed_in": "r²SCAN+U (U = 2.4 eV on Ni)", "starting_structure": "a calculated one from the Materials Project"}, "values": {"infrared_active_lines": 18, "strongest_line_cm-1": 571, "its_intensity_km_per_mol": 617, "total_intensity_km_per_mol": 3585, "highest_polar_longitudinal_frequency_cm-1": 697, "lines": [{"frequency_cm-1": 218, "symmetry": "Bu (⊥ b)", "relative_intensity": 56, "raman_active": false, "kinetic_energy": "Li 91%", "motion": "stretches Li–O"}, {"frequency_cm-1": 266, "symmetry": "Au (∥ b)", "relative_intensity": 54, "raman_active": false, "kinetic_energy": "Li 91%", "motion": "stretches Li–O"}, {"frequency_cm-1": 282, "symmetry": "Bu (⊥ b)", "relative_intensity": 54, "raman_active": false, "kinetic_energy": "Li 69%, O 25%", "motion": "stretches Li–O"}, {"frequency_cm-1": 288, "symmetry": "Bg", "relative_intensity": null, "raman_active": true, "kinetic_energy": "Li 63%, Ni 29%", "motion": "stretches Li–O"}, {"frequency_cm-1": 316, "symmetry": "Bg", "relative_intensity": null, "raman_active": true, "kinetic_energy": "O 50%, Li 27%, Ni 22%"}, {"frequency_cm-1": 344, "symmetry": "Bu (⊥ b)", "relative_intensity": 6, "raman_active": false, "kinetic_energy": "O 54%, Li 45%"}, {"frequency_cm-1": 357, "symmetry": "Bg", "relative_intensity": null, "raman_active": true, "kinetic_energy": "Ni 37%, O 33%, Li 30%"}, {"frequency_cm-1": 361, "symmetry": "Ag", "relative_intensity": null, "raman_active": true, "kinetic_energy": "O 84%"}, {"frequency_cm-1": 371, "symmetry": "Au (∥ b)", "relative_intensity": 0, "raman_active": false, "kinetic_energy": "Li 85%", "motion": "stretches Li–O"}, {"frequency_cm-1": 389, "symmetry": "Bu (⊥ b)", "relative_intensity": 3, "raman_active": false, "kinetic_energy": "Li 57%, O 39%", "motion": "stretches Li–O"}, {"frequency_cm-1": 401, "symmetry": "Bg", "relative_intensity": null, "raman_active": true, "kinetic_energy": "Ni 69%, O 26%"}, {"frequency_cm-1": 404, "symmetry": "Ag", "relative_intensity": null, "raman_active": true, "kinetic_energy": "Ni 61%, O 26%"}, {"frequency_cm-1": 420, "symmetry": "Ag", "relative_intensity": null, "raman_active": true, "kinetic_energy": "Li 56%, O 32%"}, {"frequency_cm-1": 422, "symmetry": "Bu (⊥ b)", "relative_intensity": 3, "raman_active": false, "kinetic_energy": "Li 52%, O 45%"}, {"frequency_cm-1": 439, "symmetry": "Au (∥ b)", "relative_intensity": 10, "raman_active": false, "kinetic_energy": "O 65%, Li 34%"}, {"frequency_cm-1": 442, "symmetry": "Bu (⊥ b)", "relative_intensity": 48, "raman_active": false, "kinetic_energy": "Li 87%", "motion": "stretches Li–O"}, {"frequency_cm-1": 445, "symmetry": "Bg", "relative_intensity": null, "raman_active": true, "kinetic_energy": "Li 69%, O 24%", "motion": "stretches Li–O"}, {"frequency_cm-1": 478, "symmetry": "Ag", "relative_intensity": null, "raman_active": true, "kinetic_energy": "O 79%, Li 21%", "motion": "stretches Li–O"}, {"frequency_cm-1": 486, "symmetry": "Au (∥ b)", "relative_intensity": 36, "raman_active": false, "kinetic_energy": "Li 73%, O 27%", "motion": "stretches Li–O"}, {"frequency_cm-1": 488, "symmetry": "Bu (⊥ b)", "relative_intensity": 63, "raman_active": false, "kinetic_energy": "Li 81%, O 18%", "motion": "stretches Li–O"}, {"frequency_cm-1": 517, "symmetry": "Bu (⊥ b)", "relative_intensity": 23, "raman_active": false, "kinetic_energy": "Li 54%, O 41%", "motion": "stretches Li–O"}, {"frequency_cm-1": 525, "symmetry": "Ag", "relative_intensity": null, "raman_active": true, "kinetic_energy": "O 100%", "motion": "stretches Ni–O"}, {"frequency_cm-1": 527, "symmetry": "Bg", "relative_intensity": null, "raman_active": true, "kinetic_energy": "O 95%", "motion": "stretches Ni–O"}, {"frequency_cm-1": 531, "symmetry": "Bg", "relative_intensity": null, "raman_active": true, "kinetic_energy": "O 82%, Ni 17%", "motion": "stretches Ni–O"}, {"frequency_cm-1": 545, "symmetry": "Au (∥ b)", "relative_intensity": 5, "raman_active": false, "kinetic_energy": "O 96%", "motion": "stretches Ni–O and Li–O"}, {"frequency_cm-1": 548, "symmetry": "Bu (⊥ b)", "relative_intensity": 1, "raman_active": false, "kinetic_energy": "O 83%, Li 17%"}, {"frequency_cm-1": 568, "symmetry": "Au (∥ b)", "relative_intensity": 88, "raman_active": false, "kinetic_energy": "O 67%, Ni 30%", "motion": "stretches Ni–O"}, {"frequency_cm-1": 571, "symmetry": "Bu (⊥ b)", "relative_intensity": 100, "raman_active": false, "kinetic_energy": "O 51%, Ni 36%", "motion": "stretches Ni–O"}, {"frequency_cm-1": 587, "symmetry": "Bg", "relative_intensity": null, "raman_active": true, "kinetic_energy": "O 80%, Ni 16%", "motion": "stretches Ni–O"}, {"frequency_cm-1": 589, "symmetry": "Ag", "relative_intensity": null, "raman_active": true, "kinetic_energy": "O 80%, Ni 16%", "motion": "stretches Ni–O"}, {"frequency_cm-1": 591, "symmetry": "Au (∥ b)", "relative_intensity": 15, "raman_active": false, "kinetic_energy": "O 93%", "motion": "stretches Ni–O"}, {"frequency_cm-1": 624, "symmetry": "Ag", "relative_intensity": null, "raman_active": true, "kinetic_energy": "O 100%", "motion": "stretches Ni–O"}, {"frequency_cm-1": 651, "symmetry": "Bu (⊥ b)", "relative_intensity": 15, "raman_active": false, "kinetic_energy": "O 50%, Ni 41%", "motion": "stretches Ni–O"}]}, "ground_state": {"method": "r²SCAN+U", "program": "dft", "energy_above_hull_meV_per_atom": 0, "magnetic_order": "none"}, "notes_on_the_results": {"notes": ["The second strongest line, at 568 cm⁻¹, is 88% as strong as the strongest, so a small error could make them change places.", "The Born charges, as means over directions and each element's atoms, are 1.28 for Li, 2.26 for Ni and −1.61 for O. A line's dipole needn't follow from the mean Born charges, since their principal values run from 0.37 to 1.76 for Li, from 0.85 to 3.00 for Ni and from −2.40 to −0.61 for O."]}, "run_times": {"this_property": ["r²SCAN+U DFPT Γ-point phonons, permittivity and Born charges with their ground state (12 atoms, 180 k-points, further k-points of its own for the field's response): 31 s on 16 vCPUs (AMD EPYC)."]}}